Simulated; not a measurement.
{"formula": "TbCrB4", "space_group": "Pbam", "property": "orbital make-up of the electronic states", "method": {"name": "r²SCAN, with Löwdin's projections of the states", "program": "our DFT code", "known_error": "In our tests on 61 crystals, our DFT code and VASP agreed within 0.05 eV on a centre and 1 point on a share nine times in ten, but another choice of orbitals often changes a share by 10 to 60% of itself, and typically moves a centre by 0.1 eV, or by 0.3 for an early metal's d and 0.7 for a metal's p."}, "notes": ["Our DFT code projects the states on free atoms' orbitals, made orthogonal by Löwdin's method, and our own script averages over energy, so counts and shares are approximate.", "A shell's centre is the mean energy of the middle 80% of its filled states, over all its element's atoms, and its marks are the means around their 10% and 90% points. Its count includes its share of the bonds, so a formally empty shell has one too.", "Energies are from the Fermi level, and states are counted down to −17 eV. A shell may have gaps between its marks, so its centre is a mean and needn't be a level. Weight in a distant band can pull a mark far out, and the centre too.", "Densities of states are of both spins, and are converged to about 5%, except beside narrow peaks and in dips. Those at the Fermi level are averaged over about 0.1 eV, so beside a steep edge they take in its tail.", "The rest of the states lies in shells that aren't named, such as most elements' outer s, or in no orbital, as between the atoms. Most metals' empty p shells aren't projected on, so their neighbours' counts and shares take in part of that weight.", "The d shell of Tb is wide enough to take in part of the neighbours' states, so its weight in the filled states and at the Fermi level can be too high.", "The remaining notes are on the crystal's structure and ground state.", "Tb is calculated as trivalent, with its 4f electrons held in the core, so their moment and levels are left out. Its PAW file is pslibrary's, regenerated with an added f projector that was set by agreement with VASP.", "r²SCAN can give a metal moments that are too large, or that the real one lacks, and can choose the wrong order."], "values": {"filled_shells": {"Tb 5d": {"electrons_per_atom": 2.1, "centre_eV": -3.98, "lower_mark_eV": -9.5, "upper_mark_eV": -1.0}, "Cr 3d": {"electrons_per_atom": 4.9, "centre_eV": -2.58, "lower_mark_eV": -6.2, "upper_mark_eV": -1.0}, "B 2p": {"electrons_per_atom": 2.5, "centre_eV": -4.32, "lower_mark_eV": -9.1, "upper_mark_eV": -1.8}}, "states_at_the_fermi_level_per_eV_per_atom": 0.043, "mean_states_per_eV_per_atom_in_ranges_from_the_fermi_level": {"−1.5 to 0 eV": 0.25, "−0.3 to 0 eV": 0.08, "0 to 0.3 eV": 0.052, "0 to 1.5 eV": 0.31}, "shares_at_the_fermi_level_percent": {"Cr 3d": 42, "Tb 5d": 33, "B 2p": 20, "the rest": 4}, "states_at_the_fermi_level_per_eV_per_atom_of_its_element": {"Tb 5d": 0.085, "Cr 3d": 0.11, "B 2p": 0.013}}, "structure": {"cell": {"a": 5.951, "b": 11.508, "c": 3.468}, "sites": [["Tb", "4g", 0.1237, 0.1513, 0], ["Cr", "4g", 0.126, 0.4173, 0], ["B", "4h", 0.0252, 0.6907, 0.5], ["B", "4h", 0.1129, 0.5463, 0.5], ["B", "4h", 0.138, 0.9677, 0.5], ["B", "4h", 0.2184, 0.8156, 0.5]], "relaxed_in": "r²SCAN", "starting_structure": "a calculated one from the Materials Project"}, "ground_state": {"method": "r²SCAN", "program": "our DFT code", "energy_above_hull_meV_per_atom": 0, "magnetic_order_without_4f_moments": "antiferromagnetic"}, "notes_on_the_results": {"notes": ["Within 1.5 eV of the Fermi level the density of states, per eV and atom and averaged over about 0.1 eV, is highest (0.64) at the upper end of that range. Within 1.5 eV of the Fermi level it is lowest (0.036) at +0.05 eV."]}, "run_times": {"this_property": ["Our DFT code, r²SCAN single point with density of states (24 atoms, 180 k-points, 1,254-point k-mesh for the density of states, spin-polarised): 3.4 min on 16 vCPUs (AMD EPYC)."]}}